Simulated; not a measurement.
{"formula": "Cs2Zn3SnAs4", "space_group": "C222", "property": "Mössbauer parameters", "of": {"nucleus": "119Sn"}, "method": {"name": "r²SCAN+rVV10", "program": "dft", "known_error": "In our tests its isomer shifts missed 27 measured ones by 0.12 mm/s on average, and its splittings were typically a quarter off, and too large for tin(II)."}, "notes": ["The parameters are for atoms at rest. Velocities are for the γ ray of 23.87 keV. The splitting has the sign of eQVzz, for the excited level's tabulated quadrupole moment Q of −132 mb (Stone, IAEA, INDC(NDS)-0833, 2021).", "The isomer shift is against CaSnO₃ or SnO₂, from the density at the nucleus by a straight line that is fitted to the measured shifts of 27 sites. How well it ranks similar crystals hasn't been tested.", "Spin–orbit coupling is left out, which can move the gradients at and beside Sn. In our tests it moved some heavy elements' by next to nothing, and Bi's in Bi₂Se₃ by over half."], "caution": "The crystal's structure or ground state is in some doubt; see the notes after the results.", "structure": {"cell": {"a": 5.922, "b": 15.197, "c": 5.922}, "sites": [["Cs", "4k", 0.25, 0.25, 0.2525], ["Zn", "2a", 0, 0, 0], ["Zn", "2b", 0, 0.5, 0], ["Zn", "2c", 0.5, 0, 0.5], ["Sn", "2d", 0, 0, 0.5], ["As", "8l", 0.2449, 0.3984, 0.7553]], "relaxed_in": "r²SCAN+rVV10", "starting_structure": "a calculated one, made by putting other elements into a structure from the Materials Project or the Crystallography Open Database and relaxing it with the learned potential PET-OMat"}, "values": {"sites": {"Sn": {"isomer_shift_mm_per_s": 1.6, "quadrupole_splitting_mm_per_s": 0.19, "Vzz_1e21_V_per_m2": -2.3, "asymmetry": 0.0, "Vzz_axis": "along b"}}}, "ground_state": {"method": "r²SCAN+rVV10", "program": "dft", "energy_above_hull_meV_per_atom": 8, "magnetic_order": "none"}, "notes_on_the_results": {"notes": ["By Löwdin's projections, Sn's valence shell holds 1.28 s and 2.45 p electrons, of which the p orbital along the axis of Vzz holds 0.76 electrons, and the two across it 0.84 each on average. These counts move charge from anions to cations, so they compare only between sites with like neighbours, and to about 0.03 electron. In our tests an imbalance of under 0.2 electron followed the gradient poorly. In a few test crystals an s electron was worth about +3.6 mm/s of shift, and a p electron −0.4.", "The remaining notes are on the crystal's structure and ground state.", "The crystal lies 8 meV per atom above another structure of this formula, one from our own calculations in space group Ibam.", "In r²SCAN+rVV10, a gap as narrow as this crystal's is often half the real one, or less.", "Spin–orbit coupling takes the ground state's density of states at the Fermi level from 0.00 to 0.02 per eV per atom."]}, "run_times": {"this_property": ["r²SCAN+rVV10 single point with electric field gradients, 2 runs (10 atoms): 30 s (864 k-points) and 49 s (1,512 k-points) on 16 vCPUs (AMD EPYC).", "r²SCAN+rVV10 single point (10 atoms, 420 k-points): 30 s on 16 vCPUs (AMD EPYC).", "Together these used 29 vCPU-minutes."]}}